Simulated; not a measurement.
{"formula": "Pd5Ag2Zn", "space_group": "I4/mmm", "property": "orbital make-up of the electronic states", "method": {"name": "r²SCAN, with Löwdin's projections of the states", "program": "our DFT code", "known_error": "In our tests on 61 crystals, our DFT code and VASP agreed within 0.05 eV on a centre and 1 point on a share nine times in ten, but another choice of orbitals often changes a share by 10 to 60% of itself, and typically moves a centre by 0.1 eV, or by 0.3 for an early metal's d and 0.7 for a metal's p."}, "notes": ["Our DFT code projects the states on free atoms' orbitals, made orthogonal by Löwdin's method, and our own script averages over energy, so counts and shares are approximate.", "A shell's centre is the mean energy of the middle 80% of its filled states, over all its element's atoms, and its marks are the means around their 10% and 90% points. Its count includes its share of the bonds, so a formally empty shell has one too.", "In our tests against measurement (in arXiv:1505.05245 and arXiv:2007.11150), r²SCAN put the d states of Zn and Cd 1.6 to 3.2 eV too high.", "Energies are from the Fermi level, and states are counted down to −12 eV, or −17 for Zn 3d. A shell may have gaps between its marks, so its centre is a mean and needn't be a level. Weight in a distant band can pull a mark far out, and the centre too.", "Densities of states are of both spins, and are converged to about 5%, except beside narrow peaks and in dips. Those at the Fermi level are averaged over about 0.1 eV, so beside a steep edge they take in its tail.", "The rest of the states lies in shells that aren't named, such as most elements' outer s, or in no orbital, as between the atoms. Most metals' empty p shells aren't projected on, so their neighbours' counts and shares take in part of that weight."], "structure": {"cell": {"a": 5.633, "c": 7.692}, "sites": [["Pd", "2a", 0, 0, 0], ["Pd", "8f", 0.25, 0.25, 0.25], ["Ag", "4c", 0, 0.5, 0], ["Zn", "2b", 0, 0, 0.5]], "relaxed_in": "r²SCAN", "starting_structure": "a calculated one from the Alexandria database"}, "values": {"filled_shells": {"Pd 4d": {"electrons_per_atom": 9.4, "centre_eV": -2.31, "lower_mark_eV": -4.6, "upper_mark_eV": -0.7}, "Ag 4d": {"electrons_per_atom": 9.8, "centre_eV": -4.45, "lower_mark_eV": -5.4, "upper_mark_eV": -2.1}, "Zn 3d": {"electrons_per_atom": 10.0, "centre_eV": -7.08, "lower_mark_eV": -7.2, "upper_mark_eV": -6.6}}, "states_at_the_fermi_level_per_eV_per_atom": 0.62, "mean_states_per_eV_per_atom_in_ranges_from_the_fermi_level": {"−1.5 to 0 eV": 1.47, "−0.3 to 0 eV": 0.67, "0 to 0.3 eV": 0.46, "0 to 1.5 eV": 0.3}, "shares_at_the_fermi_level_percent": {"Pd 4d": 79, "Ag 4d": 3, "the rest": 18}, "states_at_the_fermi_level_per_eV_per_atom_of_its_element": {"Pd 4d": 0.79, "Ag 4d": 0.065, "Zn 3d": 0.004}}, "ground_state": {"method": "r²SCAN", "program": "our DFT code", "energy_above_hull_meV_per_atom": 53, "magnetic_order": "none"}, "notes_on_the_results": {"notes": ["Within 1.5 eV of the Fermi level the density of states, per eV and atom and averaged over about 0.1 eV, is highest (2.12) at −0.80 eV. Within 1.5 eV of the Fermi level it is lowest (0.21) at the upper end of that range."]}, "run_times": {"this_property": ["Our DFT code, r²SCAN single point with density of states (8 atoms, 9×9×9 k-mesh, 17×17×17 k-mesh for the density of states): 27 s on 16 vCPUs (Intel Xeon)."]}}